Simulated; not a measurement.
{"formula": "Ag4SnP10", "space_group": "R3m", "property": "optical response and colour of a metal", "method": {"name": "r²SCAN", "program": "dft", "known_error": "In our tests on 21 metals, its reflectance near 633 nm missed the measured one by 4 percentage points in the median, but by 19 to 28 in copper, TiN and AuAl₂, and in an earlier test by 38 in VN."}, "notes": ["The spectrum is that of independent particles, without local fields or spin–orbit coupling. The free electrons' damping isn't calculated, but taken as 0.1 eV. The transitions between bands are smeared by 0.1 eV, and their lifetimes, which would smooth peaks and dips, are left out.", "A reflectance is a flat surface's at normal incidence, and the colour is that of its mirror reflection in daylight. They and ε are means over polarisations. The film is free-standing and has that mean ε, and the sunlight is AM1.5G. The sphere is far smaller than the wavelength, and a value for a range is a mean over photon energy. The dip is the lowest clear local minimum from 390 to 750 nm, and its place is only rough.", "r²SCAN puts the filled d bands of Ag too high, so any transitions from them begin too low, in a true metal by some tenths of an eV."], "caution": "Some of these results are doubtful; see the notes after them.", "values": {"unscreened_plasma_energy_of_free_electrons_eV": null, "polarisation_of_plasmon_and_onset": "none, as they are those of the mean ε", "lowest_plasmon_eV": null, "interband_onset_eV": 1.17, "reflectance_percent": {"450 nm": 38, "550 nm": 40, "633 nm": 36, "650 nm": 36}, "permittivity_at_633_nm": {"ε1": 14, "ε2": 6.5}, "dip_in_reflectance": {"wavelength_nm": 630, "reflectance_percent": 36}, "interband_ε2": {"0.5 eV": 0.05, "0.75 eV": 0.07, "1 eV": 0.22, "1.25 eV": 2.4, "1.5 eV": 5.3, "2 eV": 6.2, "3 eV": 10, "5 eV": 12}, "colour_CIELAB": {"L*": 69, "a*": -3, "b*": 1, "C*": 3}, "sunlight_absorbed_by_an_opaque_piece_percent": 62, "daylight_through_a_10_nm_film_percent": 37, "width_of_hyperbolic_range_eV": 0.0, "absorption_of_a_small_sphere_in_water_um2_per_um3": {"400 to 700 nm": 6.2, "700 to 1350 nm": 1.3}, "mean_interband_ε2_from_800_to_2500_nm": 1.5}, "structure": {"cell": {"a": 7.491, "c": 18.731}, "sites": [["Ag", "3a", 0, 0, 0], ["Ag", "9b", 0.1359, 0.8641, 0.463], ["Sn", "3a", 0, 0, 0.5859], ["P", "3a", 0, 0, 0.1308], ["P", "9b", 0.1544, 0.8456, 0.329], ["P", "9b", 0.1745, 0.8255, 0.8341], ["P", "9b", 0.1746, 0.8254, 0.9504]], "relaxed_in": "r²SCAN", "starting_structure": "a calculated one, made by putting other elements into a structure from the Materials Project or the Crystallography Open Database and relaxing it with the learned potential PET-OMat"}, "ground_state": {"method": "r²SCAN", "program": "dft", "energy_above_hull_meV_per_atom": 5, "magnetic_order": "none"}, "notes_on_the_results": {"notes": ["In this method it is a semimetal, whose few free carriers depend on how the Fermi level is smeared. Their plasma energy comes out about 0.7 eV (0.7 across c and 0.6 along c), which is too rough to count as a value, and the plasmon gets none either.", "Up to 8 eV, the mean ε₂ of the transitions between bands has a local peak of 18 at 3.7 eV. It first reaches 1 at 1.17 eV.", "At 633 nm, depending on the polarisation, it reflects 35% across c and 38% along c, a contrast of 2 points by the unrounded values.", "Between 0.5 and 5 eV, a small sphere of it in water absorbs with its most prominent peak at 1.88 eV, where its cross-section for each volume is 4.5 μm² per μm³ and ε is 13 + 8.3i for the polarisation that absorbs most. By 5 eV that cross-section has risen further, to 44. The sphere's plasmon needs ε₁ near −3.5 and a small ε₂.", "From 4.70 eV to 4.76 eV, ε₁ is negative for one polarisation and positive for another. But to count as hyperbolic it has to be larger in size than ε₂ in both, and no such range is 0.05 eV wide. Within that stretch it comes nearest at 4.73 eV, where ε is −0.26 + 13i across c and 0.33 + 15i along c."]}, "run_times": {"this_property": ["r²SCAN single point with independent-particle optics (15 atoms, 6×6×6 k-mesh, 87 empty bands): 70 min on 4 vCPUs (AMD EPYC)."]}}